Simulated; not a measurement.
{"property": "capture of carriers at a defect's level", "host": "α-quartz SiO₂", "formula": "SiO2", "space_group": "P3_221", "defect": "P on a site of Si next to S on a site of O", "symbol": "P_Si–S_O", "level": "(0/-1)", "series": ["Capture at the levels of P_Si–S_O in α-quartz SiO₂", "Capture at the (0/-1) level of P_Si in α-quartz SiO₂, alone and with a neighbouring defect", "Capture at the (0/-1) level of S_O in α-quartz SiO₂, alone and with a neighbouring defect"], "method": "Every value is calculated by DFT, and not measured, in our plane-wave PAW DFT code. Each is under its method's name: the screened hybrid HSE06; DD-r²SCAN, which is r²SCAN with a share of 1/ε∞ = 0.417 of unscreened exact exchange; the middle-range hybrid HISS; or plain r²SCAN, whose gap is too narrow. The cell has 144 sites, on r²SCAN's lattice, with one mean-value k-point and smooth cutoffs centred on 510 eV (HSE06 and HISS) and 540 eV (DD-r²SCAN and r²SCAN). Each charge's start came from a search of many sites, shapes and spins in r²SCAN and HSE06, on an earlier build. HSE06 relaxed those starts. To find two states that a downhill path joins, one charge's structure is then given the other charge and relaxed. Each method relaxed both states at those spins, and followed each along the line through the minima, with closed shells kept unpolarised. Lower electronic states were searched for at both minima's structures, and not at the other points. The points take a looser SCF tolerance than the default, which moved a test's energy by under 0.2 meV. Where the carrier leaves its orbital on the defect, the difference of the two curves is extended as a straight line. Levels have Kumagai and Oba's correction (Phys. Rev. B 89, 195205), and count from that method's own band edges. The ions beyond the cell are added, as a second vibration that a point charge displaces, to the relaxation energies, Huang–Rhys factors, light, barriers and cross-sections. Cross-sections follow Alkauskas, Yan and Van de Walle (Phys. Rev. B 90, 075202), on each method's anharmonic curves. All take HSE06's electron–phonon coupling with the bands within 26 meV of the edge, uncorrected for the cell's charge, and a point charge's Sommerfeld factor at HSE06's harmonic mean mass. That analysis is by our own code. There is no spin–orbit coupling, dispersion term, vibrational entropy or narrowing of the gap by vibrations.", "lab_check": {"result": "This kind missed most of the marks that were set before it was compared with measurements. Only its levels passed. The figures are HSE06's, mostly for Si, Ge and GaN, and no gate oxide or silicon nitride was checked.", "levels": "Passed in HSE06 and DD-r²SCAN, and missed in the other two. 55 of 57 were found, and missed by 0.13 eV on average (10% of the gap), and by up to 0.67. DD-r²SCAN's missed by 0.13, HISS's by 0.18 and r²SCAN's by 0.28. Differences within a host missed by 0.14 eV, which is 90% of their mean size, though those over 0.2 eV had the right sign in 93% of pairs. The only three in oxides (Ga₂O₃ and ZnO) were all about 0.4 eV too shallow (34 to 71% of their depth). HSE06's gaps of GaN and AlN are 8% too narrow, and the other hybrids' 5 to 16% too wide. Oxides' gaps may be further off.", "relaxation_energies": "Missed. 20 were too large by 0.17 eV on average (53% of the measured mean), as an offset and not a factor, and the other hybrids' were larger still. In GaN about 0.07 eV of that comes from how the measured ones are defined. Changes within a host were good to 28%, and those over 0.1 eV had the right sign in 96% of pairs. Ten phonon energies were 37% too low, largely as they leave out the ions beyond the cell.", "light": "Missed. All 16 energies were too low, by 0.45 eV on average (17%; DD-r²SCAN's missed by 12% and HISS's by 11%) and by up to 1.3 in ZnO, though changes over 0.2 eV within a host all had the right sign. Ten widths in GaN were within 11% on average, but their order was unreliable.", "cross_sections": "Missed badly. 30 of 44 got a value. The 16 that release under three times their relaxation energy were off by a median factor of 10, and by up to 10⁵. The other 14 were off by a median factor of about 6,000, and by up to 10¹⁰ or more, nearly all too low, as were all 7 at attractive centres.", "barriers": "Missed. The cross-sections' own had a value for only 11, which missed by 0.02 eV on average, or as much as their size. Of the 16 classical barriers on the curves, 8 were under 0.1 eV, and the rest were 0.12 to 2.3 eV. So a high barrier or a small cross-section here doesn't show that the real capture is slow."}, "known_error": "A random sample, of 69 levels of 25 defects, was repeated in HSE06 in a cell about twice as large, at one k-point. In gaps over 2 eV the levels moved by 0.3% of the gap on average, the relaxation energies by 1.5% of their mean and the barriers by 5% of theirs. In narrower gaps those were 1.3%, 7% and 27%, the last mostly in a few cases. Cross-sections typically moved under twofold, but at worst by over 10⁵ (in Ge). By the later, fuller set of those repeats, about one in nine distances between the minima, and one in seven Huang–Rhys factors, moved by 10% or more. Searching 26 crossings in all coordinates changed their barriers by about 20% of their mean, and lowered 5 by over 0.1 eV. In a small cell, VASP's HSE06 repeated 172 sums of the two relaxation energies to 0.3% of their mean in the wider gaps, and to 0.5% in the narrower. In one more it ended in another electronic state, and was 55% higher. A barrier that rests on an extended curve is rough. Searching 61 defects again, with three times the random moves, found a lower state at 7 of their 183 stable charges (4%).", "definitions": "Q is the mass-weighted distance along the straight line from the higher charge's minimum (x = 0) to the lower's (x = 1). A charge's relaxation energy is its energy at the other's structure above its own minimum. Its phonon energy is from the cell's curvature along Q about that minimum, and its Huang–Rhys factor counts the phonons in its relaxation. A barrier on the curves is the least classical energy at which the two states meet, with the carrier at its band's edge. Tunnelling or a crossing off the line can make a real activation energy far lower, and a repulsive centre's field adds to it. Marcus's is (released − λ)²/4λ, for the mean relaxation energy λ, where the two are within twofold. A capture is inverted if it releases more than the final charge's relaxation energy. Light's energies are vertical ones, between the level and that band's edge. They're given where they lie in the gap and both charges keep the carrier on the defect, and don't show that it glows. A width is at half height, for a Gaussian. It takes one vibration along the line for all those in the cell, and so is narrower than they would give wherever soft and stiff ones both take part. A cross-section is for direct capture by many phonons alone, into one final structure, and is the coefficient over √(3kT/m), with the density-of-states mass. It leaves out capture through excited or hydrogen-like states, other vibrations, Auger capture and light, so a real one can be far larger. The carrier is taken to be in its band, though many oxides trap holes by themselves. A host's atom between the sites, with an empty site beside it, has sometimes just swung aside by about 1 Å, with its bonds whole. A small v is a vacancy.", "notes_with_values_in_HSE06_unless_they_name_another_method": ["Some of these results are doubtful; see the notes after them."], "band_gap_eV": {"HSE06": 7.82, "DD-r²SCAN": 10.58, "HISS": 8.97, "r²SCAN": 6.61}, "level_above_valence_band_eV": {"HSE06": 5.57, "DD-r²SCAN": 7.4, "HISS": 6.35, "r²SCAN": 4.73}, "distance_between_the_minima_u½Å": {"HSE06": 4.51, "DD-r²SCAN": 5.71, "HISS": 5.29, "r²SCAN": 4.56}, "longest_move_of_an_atom_Å": {"HSE06": 0.36, "DD-r²SCAN": 0.58, "HISS": 0.51, "r²SCAN": 0.38}, "part_of_each_relaxation_energy_from_ions_beyond_the_cell_eV": 0.33, "states": [{"charge": 0, "net_spin_μB": 1, "structure_in_HSE06": "One S lies 0.81 Å from a 2-fold site of O, with 1 Si at 2.07 Å and 1 P at 2.24 Å. One P lies on a 4-fold site of Si, with 3 O at 1.59 to 1.62 Å and 1 S at 2.24 Å. Those two atoms are 2.24 Å apart.", "relaxation_energy_eV": {"HSE06": 1.69, "DD-r²SCAN": 1.84, "HISS": 1.8, "r²SCAN": 1.66}, "phonon_energy_meV": {"HSE06": 26, "DD-r²SCAN": 25, "HISS": 26, "r²SCAN": 26}, "Huang_Rhys_factor": {"HSE06": 54.0, "DD-r²SCAN": 62.0, "HISS": 59.0, "r²SCAN": 54.0}}, {"charge": -1, "net_spin_μB": 0, "structure_in_HSE06": "One S lies between the sites, with 1 Si at 2.01 Å. One P lies 0.34 Å from a 4-fold site of Si, with 3 O at 1.64 to 1.66 Å. A 2-fold site of O is empty, 1.09 Å from the S and 1.75 Å from the P. Those two atoms are 2.67 Å apart.", "relaxation_energy_eV": {"HSE06": 1.92, "DD-r²SCAN": 2.11, "HISS": 2.07, "r²SCAN": 1.84}, "phonon_energy_meV": {"HSE06": 25, "DD-r²SCAN": 21, "HISS": 22, "r²SCAN": 25}, "Huang_Rhys_factor": {"HSE06": 65.0, "DD-r²SCAN": 87.0, "HISS": 80.0, "r²SCAN": 64.0}}], "electron_capture": {"reaction": "P_Si–S_O(0) + e⁻ → P_Si–S_O(-1)", "centre": "neutral", "energy_released_eV": {"HSE06": 2.26, "DD-r²SCAN": 3.18, "HISS": 2.62, "r²SCAN": 1.88}, "barrier_rests_on_an_extended_curve_in": "HSE06", "barrier_on_the_curves_eV": {"HSE06": 0.02, "HISS": 0.04, "r²SCAN": 0.0}, "Marcus's_barrier_eV": {"HSE06": 0.03, "DD-r²SCAN": 0.18, "HISS": 0.06, "r²SCAN": 0.0}, "emitted_light_eV": {"HSE06": 0.34, "DD-r²SCAN": 1.07, "HISS": 0.55}, "its_width_at_0_K_eV": {"DD-r²SCAN": 0.66}, "absorbed_light_that_frees_the_carrier_eV": {"HSE06": 3.95, "DD-r²SCAN": 5.01, "HISS": 4.42, "r²SCAN": 3.54}, "direct_multiphonon_cross_section_at_300_K_cm²": {"HSE06": 1.3e-14, "HISS": 8.4e-15, "r²SCAN": 2.1e-14}, "its_range_among_the_hybrids_in_decades": 0.2, "in_HSE06": {"coupling_eV_per_u½Å": 0.028, "coupling_taken_at": "P_Si–S_O(-1)", "Sommerfeld_factor_at_300_K": 1.0, "coefficient_at_300_K_cm³_per_s": 2.1e-07, "cross_section_cm²": {"150 K": 1.7e-14, "450 K": 1.1e-14}, "its_activation_energy_near_300_K_eV": -0.01}}, "hole_capture": {"reaction": "P_Si–S_O(-1) + h⁺ → P_Si–S_O(0)", "centre": "attractive", "energy_released_eV": {"HSE06": 5.57, "DD-r²SCAN": 7.4, "HISS": 6.35, "r²SCAN": 4.73}, "barrier_rests_on_an_extended_curve_in": "HSE06, DD-r²SCAN and HISS", "barrier_on_the_curves_eV": {"HSE06": "over 2.5", "DD-r²SCAN": "over 2.5", "HISS": "over 2.5", "r²SCAN": "not found, as too few points count"}, "Marcus's_barrier_eV": {"HSE06": 1.96, "DD-r²SCAN": "over 2.5", "HISS": "over 2.5", "r²SCAN": 1.27}, "emitted_light_eV": {"HSE06": 3.87, "DD-r²SCAN": 5.57, "HISS": 4.56, "r²SCAN": 3.07}, "its_width_at_0_K_eV": {"HSE06": 0.61, "DD-r²SCAN": 0.58, "HISS": 0.59, "r²SCAN": 0.6}, "absorbed_light_that_frees_the_carrier_eV": {"HSE06": 7.48, "DD-r²SCAN": 9.51, "HISS": 8.42, "r²SCAN": 6.57}, "doubts_on_the_cross_section": "In HSE06 the capture releases over three times its relaxation energy, where one vibration gives far too little, and other routes usually take over. An attractive centre often captures much faster through its hydrogen-like states.", "direct_multiphonon_cross_section_at_300_K_cm²": {"HSE06": "under 1e-24", "HISS": "under 1e-24"}, "in_HSE06": {"coupling_eV_per_u½Å": 0.0032, "coupling_taken_at": "P_Si–S_O(0)", "Sommerfeld_factor_at_300_K": 63.0}}, "agreement_between_methods": {"the_level_lies": {"in the gap's upper half": "HSE06, DD-r²SCAN, HISS and r²SCAN"}, "the_lower_barrier_on_the_curves_is": {"the electron's": "HSE06, DD-r²SCAN and HISS"}, "the_electron's_capture_is": {"inverted": "HSE06, DD-r²SCAN, HISS and r²SCAN"}, "the_hole's_capture_is": {"inverted": "HSE06, DD-r²SCAN, HISS and r²SCAN"}, "range_of_λ_among_the_hybrids_as_percent_of_its_mean": 9}, "atoms_in_HSE06": {"orbital_that_takes_the_carrier": "By Löwdin's projections at x = 0.5 and one k-point, which can make like atoms differ, it has 42% on S1 (mostly p), 38% on P1 (mostly s) and 11% on O3 (mostly p), and 0% on the half of the atoms that is furthest from the defect.", "bonds_and_near_distances_that_change_most_Å_from_0_to_-1": ["S1–P1 2.236 → 2.668", "Si1–S1 2.066 → 2.007", "O2–P1 1.591 → 1.641", "O1–P1 1.588 → 1.638", "O3–P1 1.622 → 1.664", "O5–Si1 1.616 → 1.641"], "columns": "atom | place at x = 0, in Å from the defect's middle | move to x = 1, in Å | moments at x = 0 and 1, in μB | Bader charges likewise", "nearest_atoms": ["S1 | -0.44 -0.70 0.75 | -0.11 -0.20 0.27 | 0.34 0.00 | -1.02 -1.35", "P1 | 0.44 0.70 -0.75 | -0.11 0.14 -0.04 | 0.38 0.00 | 2.67 2.30", "O1 | 1.88 0.87 -0.10 | -0.04 0.01 -0.06 | 0.02 0.00 | -1.63 -1.63", "O2 | 0.65 -0.37 -1.90 | -0.12 -0.03 0.07 | 0.02 0.00 | -1.64 -1.64", "O3 | 0.40 2.06 -1.65 | 0.14 -0.01 -0.28 | 0.14 0.00 | -1.60 -1.62", "Si1 | -2.19 0.26 1.25 | 0.00 -0.07 0.10 | 0.03 0.00 | 3.23 3.21", "O4 | -3.04 -0.95 1.88 | -0.27 0.18 0.15 | 0.01 0.00 | -1.68 -1.69", "O5 | -3.02 0.86 0.00 | 0.03 -0.07 0.04 | 0.00 0.00 | -1.67 -1.67"]}, "curves_in_HSE06": {"columns": "x | Q in u½Å | the cell's energy in eV above its own minimum, of P_Si–S_O(0) | of P_Si–S_O(-1). Brackets mark a point that the curve leaves out, as one charge's electrons are changing their state there or before it, and a dash one that wasn't obtained.", "points": ["-1.14 | -5.13 | 2.616 | –", "-0.84 | -3.80 | 1.400 | (4.556)", "-0.57 | -2.56 | 0.617 | (3.576)", "-0.30 | -1.35 | 0.164 | (2.621)", "0.00 | 0.00 | 0.000 | 1.586", "0.25 | 1.13 | 0.100 | 0.889", "0.50 | 2.25 | 0.377 | 0.393", "0.75 | 3.38 | 0.804 | 0.098", "1.00 | 4.51 | 1.362 | 0.000", "1.30 | 5.86 | 2.193 | 0.139", "1.62 | 7.31 | 3.283 | 0.602", "1.95 | 8.78 | 4.598 | 1.404", "2.28 | 10.29 | (6.200) | 2.604"]}, "host_crystal": {"primitive_cell_Å": ["4.9192 0.0000 0.0000", "-2.4596 4.2602 0.0000", "0.0000 0.0000 5.4160"], "supercell_matrix": [[-2, 1, 0], [-2, -3, 0], [2, 1, 2]], "nearest_image_Å": 13, "means_over_directions_in_r²SCAN": {"optical_permittivity": 2.4, "static_permittivity": 4.5, "mean_longitudinal_optical_phonon_meV": 124}, "masses_of_one_band_and_valley_in_HSE06": {"electron": {"density_of_states": 0.49, "harmonic_mean": 0.49}, "hole": {"density_of_states": 4.2, "harmonic_mean": 3.0}}}, "notes_on_the_results": {"notes_with_values_in_HSE06_unless_they_name_another_method": ["P_Si–S_O(0) is never the lowest charge (a negative U), by at least 0.11 eV: +1 and -1 are equal at 5.67 eV from the valence band's edge.", "In P_Si–S_O(-1), S has left its site.", "In DD-r²SCAN an atom ended over 0.25 Å from its start, so the values are for another structure than HSE06's.", "A level that involves a strongly relaxed state can depend on the cell. "]}, "run_times": ["HSE06 relaxation and search for lower electronic states in our DFT code, 3 runs (144 atoms): 20 to 27 s each on one H100.", "HSE06 in our DFT code: both charges' relaxations, the points of both curves, and the searches for lower electronic states (144 atoms): 131 s on one H100.", "HSE06 relaxation of the perfect supercell, and band edges in the primitive cell, in our DFT code (144 atoms): 15 s on one H200.", "HSE06 electron–phonon couplings with the band edges in our DFT code (144 atoms): 112 s on one H100.", "DD-r²SCAN in our DFT code: both charges' relaxations, the points of both curves, and the searches for lower electronic states (144 atoms): 204 s on one H100.", "DD-r²SCAN relaxation of the perfect supercell, and band edges in the primitive cell, in our DFT code (144 atoms): 14 s on one H200.", "HISS in our DFT code: both charges' relaxations, the points of both curves, and the searches for lower electronic states (144 atoms): 246 s on one H100.", "HISS relaxation of the perfect supercell, and band edges in the primitive cell, in our DFT code (144 atoms): 24 s on one H200.", "r²SCAN in our DFT code: both charges' relaxations, the points of both curves, and the searches for lower electronic states (144 atoms): 655 s on 32 vCPUs (AMD EPYC 9755).", "r²SCAN relaxation of the perfect supercell, and band edges in the primitive cell, in our DFT code (144 atoms): 10 s on 32 vCPUs (AMD EPYC)."]}